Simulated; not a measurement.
{"material": "Fm-3m Co₂FeAl(100) on Pmmn CuTe(001)", "family": "joints between two conductors", "design": {"substrate": "CuTe", "film": "Co2FeAl", "fit": 1}, "method": "One abrupt interface between two stoichiometric slabs in vacuum, at 0 K, with the film strained to the substrate. Indices are on the axes of each space group's standard setting. Each crystal was relaxed beforehand in r²SCAN+rVV10 in VASP. The learned potential PET-MAD ranked its faces and endings, and with D3 chose the arrangement, and but for magnetic metals and some other magnets set the film's thinning and inner displacements and each slab's far face, which DFT holds as they are. r²SCAN+rVV10 in our DFT code (PAW, 480 eV, dipole correction) relaxed up to 6 Å on each side of the interface, and the same atoms of each slab alone, for up to three pairs of endings. The values are those of the pair with the highest work of separation less the cost of its two cuts, which is the potential's less what the bare slabs gain in DFT.", "check_against_measurements": {"summary": "The works were compared with published values for 30 pairs. The 6 pairs of solid elements, whose values rest on estimated surface energies, were 0.27 J/m² off (root mean square), but the 24 of a metal on a carbide, nitride or boride, mostly measured as liquid drops and then raised by 28% (the median by which the solid metals' calculated surface energies exceed their liquids' measured surface tensions), were 1.3 J/m² too high on average, and their differences hardly beat predicting none (1.15 against 1.26 J/m²). The work functions of 41 faces, nearly all of elements, were 0.31 eV off, and 0.11 eV too low on average. Works between other compounds, and the distance, are unchecked. About a fifth of the library was added after this comparison: most of its magnets, ordered alloys and semimetals, every crystal of over 24 atoms, and those with Pr, Nd or a noble gas.", "properties": {"work of separation": {"bar": "missed, with an error in a change of 1.18 J/m², against a bar of 0.45 and 1.44 for predicting no change", "least_change_taken_as_resolved": "1.45 J/m²"}, "contact potential": {"bar": "missed, with an error in a change of 0.41 eV, against a bar of 0.30 and 0.82 for predicting no change", "least_change_taken_as_resolved": "0.45 eV"}}}, "warnings": ["Nothing tests how far the two crystals would react in time, or whether this interface could be grown. Other faces, endings or oxygen contents can give very different values."], "caution": "Some of these results are doubtful; see the notes after them.", "substrate": {"formula": "CuTe", "space_group": "Pmmn", "lattice_lengths_A": [3.195, 3.984, 7.101], "face": "(001)", "cells_in_the_ending": 1, "outer_planes_before_relaxing": "Te, Cu at 1.7 Å, Cu at 2.2 Å", "on_the_relaxed_bare_face": "each element's outermost atom lies at a depth of 0.0 Å for Te and 1.7 Å for Cu", "bare_work_function_eV": 4.7}, "film": {"formula": "Co2FeAl", "space_group": "Fm-3m", "lattice_lengths_A": [5.644, 5.644, 5.644], "face": "(100)", "cells_in_the_ending": 1, "outer_planes_before_relaxing": "Co₂, FeAl at 1.4 Å, Co₂ at 2.8 Å", "on_the_relaxed_bare_face": "each element's outermost atom lies at a depth of 0.0 Å for Co, 1.5 Å for Al and 1.5 Å for Fe", "note": "The lattice lengths are the unstrained crystal's, and the bare levels the strained film's.", "bare_work_function_eV": 4.2}, "fit": "4 cells of Co₂FeAl(100) on 5 of CuTe(001), with [011] along [010], in 63.6 Å² and 120 atoms; the film is strained by +0.1% and −0.2% in the plane and +0.1% along its normal", "values": {"work_of_separation_J_per_m2": 1.71, "shortest_distance_across_A": 2.42, "contact_potential_eV": -0.49}, "standard_errors": {}, "definitions": {"work_of_separation_J_per_m2": "The energy to part the interface into two relaxed slabs, with the film still strained.", "shortest_distance_across_A": "The shortest distance between an atom of the substrate and one of the film.", "contact_potential_eV": "The film's work function less the substrate's, on the bare faces that join."}, "search": ["the learned potential PET-MAD, with D3's dispersion, relaxed 32 placings of 2 pairs of endings, and has a work of separation of 1.81 J/m² for this one", "CuTe ends, before relaxing and in one cell of its face, in Te, Cu at 1.7 Å, Cu at 2.2 Å", "Co₂FeAl ends, before relaxing and in one cell of its face, in Co₂, FeAl at 1.4 Å, Co₂ at 2.8 Å", "the potential has no spin, and was given Ni in place of Co and Cr in place of Fe", "in the search, ferromagnetic Co₂FeAl kept its bulk's structure throughout"], "other_endings": ["in the same DFT with Co₂FeAl ending in FeAl, Co₂ at 1.4 Å, FeAl at 2.8 Å, which ranks 0.62 J/m² behind: contact potential −0.65 eV and work of separation 1.08 J/m², with a bare work function of 4.05 eV for Co₂FeAl and Al–Te nearest across (its joined cell's furthest atom, of Te, moved 2.07 Å; less sure, for a rearranged joined cell and the start of a reaction or of mixing)"], "bonding": "shortest distance across 2.42 Å (Co–Te, the film's atom first); contacts within 1.17 times their covalent radii and 0.7 Å of both atoms' shortest: Co–Te 22.0 per nm² at 2.42–2.77 Å, Fe–Te 4.7 per nm² at 3.02–3.09 Å", "structure": {"cell_A": [[0.0, 3.984, 0.0], [-15.974, 0.0, 0.0], [0.0, 0.0, 40.32]], "symbols": "Te Cu Cu Te Te Cu Cu Te Te Cu Cu Te Te Cu Cu Te Te Cu Cu Te Te Cu Cu Te Te Cu Cu Te Te Cu Cu Te Te Cu Cu Te Te Cu Cu Te Fe Al Co Co Fe Al Co Co Fe Al Co Co Fe Al Co Co Fe Al Co Co Fe Al Co Co Fe Al Co Co Fe Al Co Co Fe Al Co Co Fe Al Co Co Fe Al Co Co Fe Al Co Co Fe Al Co Co Fe Al Co Co Fe Al Co Co Fe Al Co Co Fe Al Co Co Fe Al Co Co Fe Al Co Co Fe Al Co Co", "substrate_atoms": 40, "positions_from_the_learned_potential_A": [[-11.18, 3.97, 7.38], [-11.18, 1.98, 9.04], [-12.77, 3.98, 9.56], [-12.78, 1.98, 11.22], [-11.06, 0.01, 14.1], [-11.16, 2.0, 15.67], [-12.73, 0.0, 16.13], [-12.86, 1.98, 17.8], [-7.99, 3.97, 7.38], [-7.99, 1.98, 9.04], [-9.58, 3.98, 9.56], [-9.59, 1.98, 11.22], [-7.89, 0.01, 14.5], [-8.04, 2.0, 16.15], [-9.68, 0.03, 16.44], [-9.88, 2.05, 18.16], [-4.79, 3.97, 7.38], [-4.79, 1.98, 9.04], [-6.38, 3.98, 9.56], [-6.39, 1.98, 11.22], [-4.8, 3.93, 14.66], [-4.72, 1.95, 16.33], [-6.41, 3.92, 16.76], [-6.52, 1.87, 18.57], [-1.6, 3.97, 7.38], [-1.6, 1.98, 9.04], [-3.19, 3.98, 9.56], [-3.2, 1.98, 11.22], [-1.69, 0.02, 14.33], [-1.67, 2.01, 15.97], [-3.1, 3.94, 16.7], [-2.84, 1.85, 18.53], [-14.38, 3.97, 7.38], [-14.38, 1.98, 9.04], [-15.97, 3.98, 9.56], [-0.0, 1.98, 11.22], [-14.44, 0.01, 14.05], [-14.32, 2.01, 15.58], [-15.96, 0.1, 16.28], [-15.72, 2.14, 17.93], [-14.59, 1.84, 32.94], [-0.61, 3.83, 32.94], [-14.59, 3.83, 31.53], [-0.61, 1.84, 31.53], [-0.61, 3.83, 30.12], [-14.59, 1.84, 30.12], [-0.61, 1.84, 28.7], [-14.59, 3.83, 28.7], [-14.59, 1.84, 27.29], [-0.61, 3.83, 27.29], [-14.59, 3.83, 25.88], [-0.61, 1.84, 25.88], [-0.61, 3.83, 24.47], [-14.59, 1.84, 24.47], [-0.61, 1.84, 23.06], [-14.59, 3.83, 23.06], [-14.59, 1.84, 21.65], [-0.61, 3.83, 21.65], [-14.59, 3.83, 20.23], [-0.61, 1.84, 20.23], [-10.6, 1.84, 32.94], [-12.59, 3.83, 32.94], [-10.6, 3.83, 31.53], [-12.59, 1.84, 31.53], [-12.59, 3.83, 30.12], [-10.6, 1.84, 30.12], [-12.59, 1.84, 28.7], [-10.6, 3.83, 28.7], [-10.6, 1.84, 27.29], [-12.59, 3.83, 27.29], [-10.6, 3.83, 25.88], [-12.59, 1.84, 25.88], [-12.59, 3.83, 24.47], [-10.6, 1.84, 24.47], [-12.59, 1.84, 23.06], [-10.6, 3.83, 23.06], [-10.6, 1.84, 21.65], [-12.59, 3.83, 21.65], [-10.6, 3.83, 20.23], [-12.59, 1.84, 20.23], [-6.6, 1.84, 32.94], [-8.6, 3.83, 32.94], [-6.6, 3.83, 31.53], [-8.6, 1.84, 31.53], [-8.6, 3.83, 30.12], [-6.6, 1.84, 30.12], [-8.6, 1.84, 28.7], [-6.6, 3.83, 28.7], [-6.6, 1.84, 27.29], [-8.6, 3.83, 27.29], [-6.6, 3.83, 25.88], [-8.6, 1.84, 25.88], [-8.6, 3.83, 24.47], [-6.6, 1.84, 24.47], [-8.6, 1.84, 23.06], [-6.6, 3.83, 23.06], [-6.6, 1.84, 21.65], [-8.6, 3.83, 21.65], [-6.6, 3.83, 20.23], [-8.6, 1.84, 20.23], [-2.61, 1.84, 32.94], [-4.61, 3.83, 32.94], [-2.61, 3.83, 31.53], [-4.61, 1.84, 31.53], [-4.61, 3.83, 30.12], [-2.61, 1.84, 30.12], [-4.61, 1.84, 28.7], [-2.61, 3.83, 28.7], [-2.61, 1.84, 27.29], [-4.61, 3.83, 27.29], [-2.61, 3.83, 25.88], [-4.61, 1.84, 25.88], [-4.61, 3.83, 24.47], [-2.61, 1.84, 24.47], [-4.61, 1.84, 23.06], [-2.61, 3.83, 23.06], [-2.61, 1.84, 21.65], [-4.61, 3.83, 21.65], [-2.61, 3.83, 20.23], [-4.61, 1.84, 20.23]], "relaxed_positions_A": [[-11.18, 3.97, 7.38], [-11.18, 1.98, 9.04], [-12.77, 3.98, 9.56], [-12.78, 1.98, 11.22], [-11.11, -0.02, 14.17], [-11.16, 1.97, 15.74], [-12.69, -0.0, 16.2], [-13.03, 2.01, 17.82], [-7.99, 3.97, 7.38], [-7.99, 1.98, 9.04], [-9.58, 3.98, 9.56], [-9.59, 1.98, 11.22], [-8.02, -0.05, 14.9], [-8.4, 1.94, 16.45], [-10.01, -0.04, 16.77], [-10.01, 1.91, 18.65], [-4.79, 3.97, 7.38], [-4.79, 1.98, 9.04], [-6.38, 3.98, 9.56], [-6.39, 1.98, 11.22], [-4.88, 3.95, 14.97], [-4.48, 1.96, 16.5], [-6.52, 3.88, 17.04], [-6.49, 1.89, 18.74], [-1.6, 3.97, 7.38], [-1.6, 1.98, 9.04], [-3.19, 3.98, 9.56], [-3.2, 1.98, 11.22], [-1.79, 0.03, 14.19], [-1.74, 2.02, 15.76], [-2.87, 3.97, 16.8], [-2.91, 1.87, 18.72], [-14.38, 3.97, 7.38], [-14.38, 1.98, 9.04], [-15.97, 3.98, 9.56], [-0.0, 1.98, 11.22], [-14.48, -0.03, 14.16], [-14.51, 1.96, 15.61], [-16.23, 0.07, 16.27], [-15.86, 2.13, 17.91], [-14.49, 1.88, 32.99], [-0.51, 3.87, 32.99], [-14.49, 3.87, 31.58], [-0.51, 1.88, 31.58], [-0.51, 3.87, 30.17], [-14.49, 1.88, 30.17], [-0.51, 1.88, 28.76], [-14.49, 3.87, 28.76], [-14.49, 1.88, 27.34], [-0.51, 3.87, 27.34], [-14.49, 3.87, 25.93], [-0.51, 1.88, 25.93], [-0.5, 3.87, 24.5], [-14.49, 1.87, 24.49], [-0.51, 1.88, 23.05], [-14.49, 3.86, 23.05], [-14.51, 1.88, 21.58], [-0.52, 3.87, 21.61], [-14.48, 3.91, 20.17], [-0.67, 1.87, 20.22], [-10.5, 1.88, 32.99], [-12.49, 3.87, 32.99], [-10.5, 3.87, 31.58], [-12.49, 1.88, 31.58], [-12.49, 3.87, 30.17], [-10.5, 1.88, 30.17], [-12.49, 1.88, 28.76], [-10.5, 3.87, 28.76], [-10.5, 1.88, 27.34], [-12.49, 3.87, 27.34], [-10.5, 3.87, 25.93], [-12.49, 1.88, 25.93], [-12.51, 3.86, 24.5], [-10.52, 1.88, 24.52], [-12.5, 1.86, 23.05], [-10.5, 3.87, 23.1], [-10.46, 1.88, 21.71], [-12.49, 3.84, 21.65], [-10.43, 3.9, 20.28], [-12.32, 1.78, 20.18], [-6.5, 1.88, 32.99], [-8.5, 3.87, 32.99], [-6.5, 3.87, 31.58], [-8.5, 1.88, 31.58], [-8.5, 3.87, 30.17], [-6.5, 1.88, 30.17], [-8.5, 1.88, 28.76], [-6.5, 3.87, 28.76], [-6.5, 1.88, 27.34], [-8.5, 3.87, 27.34], [-6.5, 3.87, 25.93], [-8.5, 1.88, 25.93], [-8.51, 3.87, 24.54], [-6.5, 1.88, 24.55], [-8.5, 1.88, 23.15], [-6.5, 3.87, 23.17], [-6.5, 1.88, 21.81], [-8.48, 3.87, 21.74], [-6.5, 3.88, 20.38], [-8.37, 1.89, 20.42], [-2.51, 1.88, 32.99], [-4.51, 3.87, 32.99], [-2.51, 3.87, 31.58], [-4.51, 1.88, 31.58], [-4.51, 3.87, 30.17], [-2.51, 1.88, 30.17], [-4.51, 1.88, 28.76], [-2.51, 3.87, 28.76], [-2.51, 1.88, 27.34], [-4.51, 3.87, 27.34], [-2.51, 3.87, 25.93], [-4.51, 1.88, 25.93], [-4.49, 3.87, 24.54], [-2.49, 1.88, 24.52], [-4.5, 1.88, 23.16], [-2.5, 3.87, 23.11], [-2.54, 1.88, 21.72], [-4.52, 3.87, 21.75], [-2.58, 3.87, 20.3], [-4.62, 1.88, 20.43]], "largest_force_eV_per_A": 0.061}, "notes_on_the_results": {"warnings": ["In the joined cell, through much of the slab of CuTe, some distances between neighbours have changed by about 0.3 Å beyond any strain, so it may no longer have the structure that is named."]}, "run_times": ["structure search with the learned potential PET-MAD and D3 (120 atoms): 168 s on 16 vCPUs (AMD EPYC).", "r²SCAN+rVV10 relaxation of a slab in our DFT code, 6 runs (40 to 120 atoms): 83 to 4,006 s each on 16 vCPUs (AMD EPYC).", "r²SCAN+rVV10 single point of a slab in our DFT code, 2 runs (120 atoms): 557 to 786 s each on 60 vCPUs (Intel Xeon).", "r²SCAN+rVV10 single point of a slab in our DFT code, 3 runs (40 to 80 atoms): 51 to 153 s each on 16 vCPUs (AMD EPYC).", "r²SCAN+rVV10 single point of a slab in our DFT code, with no result as it stopped with an error, 4 runs: 538 to 1,151 s each on 16 vCPUs (AMD EPYC, Intel Xeon)."]}